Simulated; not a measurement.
{"formula": "ZrAgAl2", "space_group": "P4/mmm", "property": "electric field gradients and quadrupole couplings", "method": {"name": "r²SCAN", "program": "dft", "known_error": "In our tests on 74 crystals, 83 quadrupole couplings of various elements lay typically 10% from the measured ones, and within 25% four times in five, though small ones can be far off."}, "notes": ["The gradients are for atoms at rest. Vzz is the tensor's principal value of largest size. A coupling is the size of eQVzz/h, for the isotope's tabulated quadrupole moment Q (Stone, IAEA, INDC(NDS)-0833, 2021)."], "caution": "Some of these results are doubtful; see the notes after them.", "structure": {"cell": {"a": 4.211, "c": 3.981}, "sites": [["Zr", "1a", 0, 0, 0], ["Ag", "1c", 0.5, 0.5, 0], ["Al", "2e", 0, 0.5, 0.5]], "relaxed_in": "r²SCAN", "starting_structure": "a calculated one, made by putting other elements into a structure from the Materials Project or the Crystallography Open Database and relaxing it with the learned potential PET-OMat"}, "values": {"sites": {"Zr": {"Vzz_1e21_V_per_m2": 0.28, "asymmetry": 0.0, "isotope": "91Zr", "quadrupole_coupling_size_MHz": 1.19, "highest_NQR_line_MHz": 0.357}, "Ag": {"Vzz_1e21_V_per_m2": 7.44, "asymmetry": 0.0}, "Al": {"Vzz_1e21_V_per_m2": 2.83, "asymmetry": 0.06, "Vzz_axis": "at right angles to c", "isotope": "27Al", "quadrupole_coupling_size_MHz": 10.0, "highest_NQR_line_MHz": 3.01}}}, "ground_state": {"method": "r²SCAN", "program": "dft", "energy_above_hull_meV_per_atom": 68, "magnetic_order": "none"}, "notes_on_the_results": {"notes": ["Among the atoms of Al, Vzz lies along 2 different directions.", "By Löwdin's projections, Al's p orbital along the axis of Vzz holds 0.68 electrons, and the two across it 0.84 each on average. These counts move charge from anions to cations, so they compare only between sites with like neighbours, and to about 0.03 electron. In our tests an imbalance of under 0.2 electron followed the gradient poorly.", "At Zr and Ag, a coarser mesh of k-points may change the gradient by up to a quarter, or by 0.04 × 10²¹ V/m² where it is small."]}, "run_times": {"this_property": ["r²SCAN single point with electric field gradients (4 atoms, 13,718 k-points): 13 s on 16 vCPUs (AMD EPYC).", "r²SCAN single point with electric field gradients (4 atoms, 5,488 k-points): 14 s on 4 vCPUs (AMD EPYC).", "r²SCAN single point (4 atoms, 2,904 k-points): 9 s on 4 vCPUs (AMD EPYC).", "Together these used 5.0 vCPU-minutes."]}}